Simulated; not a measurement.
{"material": "amorphous Zn₅₈Ga₂₄Si₁₈ oxide", "nominal_atomic_percent": {"Ga": 10.43, "O": 56.52, "Si": 7.83, "Zn": 25.22}, "how_its_cells_were_made": "The learned potential PET-MAD-S 1.6 cooled 6 melts of about 100 atoms (starting temperature 2800 to 3900 K) at 62 to 85 K/ps, with its pressure corrected to DFT's, to 45% of their starting temperature, and then to 300 K in a few ps. VASP, in r²SCAN+rVV10 without spin, then relaxed each glass's atoms and volume at 0 K. Springs kept the hot anions from pairing. So fast a quench leaves more disorder than a real glass has, and the composition may really crystallise or unmix.", "cell": "Number 5 of 6. One cell's values scatter about the glass's.", "atoms_in_the_cell": {"Ga": 10, "O": 56, "Si": 8, "Zn": 25}, "structure": {"method": "A learned potential's quench, last relaxed in r²SCAN+rVV10 by our DFT code.", "cubic_cell_side_angstrom": 10.672, "positions_angstrom": {"Ga": [[9.49, 3.44, 1.17], [0.4, 8.92, 1.14], [9.39, 2.86, 8.22], [3.75, 0.12, 6.41], [5.05, 8.4, 5.58], [2.01, 3.39, 0.11], [3.11, 7.69, 0.68], [3.77, 1.81, 8.72], [10.49, 8.88, 8.36], [9.71, 0.72, 10.26]], "O": [[2.55, 1.76, 10.21], [0.65, 7.25, 8.18], [7.43, 5.0, 4.24], [8.65, 3.52, 10.21], [9.49, 8.86, 4.87], [9.61, 8.36, 1.94], [5.88, 4.59, 6.79], [5.31, 5.12, 2.42], [2.63, 1.49, 5.68], [3.65, 1.29, 3.2], [6.23, 2.25, 2.38], [7.23, 8.4, 10.66], [3.01, 0.2, 8.2], [6.8, 5.37, 9.49], [3.05, 5.89, 7.3], [9.12, 3.1, 3.11], [7.1, 2.15, 5.06], [9.12, 6.55, 6.17], [1.51, 7.42, 5.05], [8.63, 0.18, 6.06], [4.46, 6.84, 4.69], [3.5, 8.4, 2.33], [4.82, 10.12, 4.95], [8.01, 0.15, 9.86], [5.35, 2.33, 9.67], [0.1, 9.78, 10.01], [7.01, 7.78, 2.53], [0.62, 3.83, 1.2], [3.74, 8.78, 6.87], [10.53, 1.77, 9.04], [9.69, 1.45, 1.29], [1.09, 4.15, 6.95], [3.6, 3.62, 1.07], [9.02, 4.66, 8.08], [1.68, 4.73, 9.46], [5.01, 1.32, 7.19], [0.11, 0.59, 4.55], [4.2, 3.44, 4.72], [1.36, 10.43, 1.65], [3.11, 8.99, 10.1], [3.56, 3.54, 8.08], [8.59, 5.13, 1.8], [4.97, 0.01, 1.23], [9.28, 6.21, 10.16], [1.58, 2.86, 3.85], [6.62, 7.6, 5.93], [1.26, 7.38, 0.7], [3.95, 6.13, 0.36], [10.2, 5.33, 3.88], [6.16, 9.7, 8.55], [0.29, 9.82, 6.86], [8.63, 8.73, 8.33], [9.62, 2.63, 6.24], [7.33, 10.49, 2.92], [7.72, 2.1, 7.67], [2.7, 5.55, 2.66]], "Si": [[8.23, 1.76, 6.13], [10.09, 10.23, 5.56], [3.91, 5.12, 1.63], [8.35, 5.03, 9.56], [2.32, 4.58, 7.93], [3.07, 2.29, 4.31], [7.51, 9.32, 9.39], [8.78, 4.7, 3.36]], "Zn": [[2.0, 10.6, 9.94], [5.57, 2.78, 6.15], [5.98, 6.59, 3.47], [2.77, 7.27, 3.68], [5.55, 4.18, 8.77], [10.38, 7.07, 4.71], [8.37, 8.97, 3.29], [0.55, 6.27, 10.0], [3.27, 10.32, 2.08], [5.98, 3.69, 3.53], [4.29, 5.33, 5.89], [8.02, 1.54, 2.66], [2.16, 7.6, 6.83], [1.1, 4.58, 2.98], [8.32, 7.05, 1.1], [4.32, 9.25, 8.73], [6.46, 1.04, 8.68], [0.45, 1.12, 2.73], [7.38, 5.66, 6.19], [5.56, 0.53, 3.42], [10.46, 5.63, 7.13], [6.27, 9.31, 1.47], [0.76, 2.4, 5.68], [8.24, 8.31, 6.47], [5.01, 1.99, 0.91]]}}, "density": {"method": "The volume that VASP's r²SCAN+rVV10 gave after the learned potential's quench.", "known_error": "It was 4% from the measured density (root mean square) in 45 oxide glasses and dense films.", "g_per_cm3": 4.72}, "thermal_conductivity": {"method": "Calculated by the harmonic theory of Allen and Feldman, in r²SCAN+rVV10 without spin, by our plane-wave PAW DFT code. That relaxed the cell's atoms again at its volume, to 0.003 eV/Å, and found its force constants by perturbation theory, at 500 eV and Γ. They were interpolated to 4×4×4 wavevectors, with the long-ranged forces of the Born charges. A mode's diffusivity sums its couplings to the others by the heat flux, and we gave that sum's delta function a Gaussian's standard deviation of 1.1 meV, which is four spacings of the lower half of the modes. The modes have Bose–Einstein statistics, and the structure is frozen at every temperature. Anharmonicity, the long free paths of sound waves, any electrons' heat and a film's interfaces are left out.", "known_error": "It usually reads low, and it failed its check on films. For about 55 bulk oxide glasses at room temperature, it gave a median 0.8 of the measured value, and 0.65 to 1.1 for eight in ten. About a quarter of those were measured as diffusivities, which we multiplied by our own heat capacities. For 19 oxide and nitride films the median was 0.8 too, but that range was 0.5 to 1.6, and it predicted the changes between one laboratory's films no better than assuming none. In–Zn and In–Ga–Zn oxides read 0.45 to 0.75, and no oxide of Hf or Zr could be checked. Other temperatures are nearly unchecked, and the cold values can be much lower still, as Si₃N₄'s was at 100 K.", "cautions": ["Some of these results are doubtful; see the notes after them."], "at_300_k_w_per_m_k": 0.704, "along_x_y_and_z_at_300_k_w_per_m_k": [0.73, 0.734, 0.648], "by_temperature_w_per_m_k": {"100 K": 0.443, "150 K": 0.555, "200 K": 0.625, "250 K": 0.671, "300 K": 0.704, "400 K": 0.745, "500 K": 0.768, "600 K": 0.782}, "notes_on_the_results": {"cautions": ["In this cell, some interpolated modes away from Γ are imaginary, and are left out."]}}, "dielectric_response": {"method": "Perturbation theory in r²SCAN+rVV10 by our DFT code, on a shifted 2×2×2 mesh, with the ions' part from the harmonic modes at Γ. One soft mode can dominate that part in a cell.", "known_error": "These weren't themselves checked against measurements. In 356 oxide cells both constants were a median 2% above those of a method in VASP, whose static constant erred by about 25% against measured oxides. That one was 1.6 to 1.8 times too high for five of nine films with much La or Zr, and only 0.4 to 0.6 of the four highest measured constants, those of Nb₂O₅, SrTa₂O₆, LaLuO₃ and a bismuth borate.", "electronic_dielectric_constant": 3.39, "static_dielectric_constant": 44.3, "mean_born_charges_e": {"Ga": 2.8, "O": -1.89, "Si": 3.12, "Zn": 2.11}}, "run_times": ["r²SCAN+rVV10 relaxation, perturbation theory with a field and Allen–Feldman sums in our DFT code (99 atoms): 537 s on 16 vCPUs (AMD EPYC)."]}